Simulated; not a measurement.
{"fragment": "EtCpH", "formula": "C7H10", "abbreviations": {"EtCpH": "1-ethylcyclopentadiene, C7H10"}, "face": "Ru(10-15)", "about": "Part of a network of reactions for the thermal atomic layer deposition of Ru on itself. The slab was cut from the crystal at rev-vdW-DF2's lattice (a = 2.711, c = 4.276 Å), and is 7.2 Å thick, with its lowest 50% of atoms held. It has narrow (0001) terraces, between steps of both close-packed sorts. In rev-vdW-DF2's tests of this slab with Cl, CO and an adatom, a finer k-mesh than the energies' moved an energy of adsorption by up to 0.01 eV (0.6%), a wider cell (where the site was the same) by 0.01 eV (0.6%), and more held layers by 0.13 eV (7.0%), where the percentages are of those energies' mean size.", "method": "Plane-wave PAW DFT. rev-vdW-DF2 made the structures and vibrations, from starts that learned potentials proposed, and r²SCAN+rVV10, optB88-vdW and RPBE are single points on those structures. optB88-vdW is close kin to rev-vdW-DF2, so their agreement shows little, and RPBE has no dispersion, so it binds large fragments too weakly. A star marks what is adsorbed. Each fragment is alone in its cell on a clean face, where a film that grows is crowded and rough. Energies are electronic, with no zero-point energy unless they say so. The slab is Ru80, with its lowest 40 atoms held, in a cell of 1.35 nm² by 25 Å, with a dipole correction. Its k-mesh is 2×2 shifted for structures and 3×3 for energies, which are extrapolated from a Gaussian smearing of 0.2 eV. Each energy had a search for lower electronic states. rev-vdW-DF2's also tested for a magnet, and the other methods have spin only where it found one. Free molecules and solids were relaxed in rev-vdW-DF2 too, in cells and meshes of their own, and each method has one cutoff for them and the slab. Atoms count as bonded within 1.22 times the sum of their covalent radii plus 0.1 Å, and hollows of different stacking aren't told apart. Wavenumbers are with the slab held still, so by the reduced mass the stretch of a bond to one of its atoms is too low, by up to about half where that atom is much the lighter.", "search": "The learned potential PET-MAD relaxed 112 starts, which were made by docking it at random sites. It then tried 96 changes to the lowest. Another learned potential relaxed 144 more starts. DFT relaxed 5 of the proposed structures.", "known_errors": ["Against 9 binding energies of H, O and small molecules on Ru, Rh and Ir, derived from measurements, the mean absolute error was 0.33 eV (29% of the mean size) in rev-vdW-DF2, 0.49 (43%) in r²SCAN+rVV10, 0.33 (29%) in optB88-vdW and 0.29 (25%) in RPBE. In rev-vdW-DF2, all of them were too strong. RPBE's error is mostly that of NH₃ and two alkanes, which it binds too weakly or not at all. In rev-vdW-DF2, 7 differences between them of over 0.2 eV (0.61 on average) were 25% off, and 100% had the right sign. So rev-vdW-DF2 missed our pass mark (0.2 eV and 25%, with differences under 50% off and 85% right in sign). Trends between faces are barely tested. No measured case had a halogen, a precursor or a large ligand, or was on Mo or a compound.", "A random 75 early fragments were searched again, about three times as hard and from another seed. In rev-vdW-DF2 that found a state over 0.1 eV lower (3% of a mean formation energy) in 6 of them, by at most 0.8 eV. The larger ones among them had had about 50 to 65 starts on PET-MAD, where later ones have 112."], "first_starts_that_became_something_else_on_PET-MAD": {"cyclo[C(CH2CH3)CH2CHCCH]* + H*": 5, "cyclo[C(CH2CH3)CCHCHCH2]* + H*": 3, "cyclo[C(CH2CH3)CH2CCHCH]* + H*": 1}, "adsorption_energy_eV": {"reaction": "EtCpH(g) → EtCpH*", "rev-vdW-DF2": -3.04, "r²SCAN+rVV10": -3.46, "optB88-vdW": -2.96, "RPBE": -1.35, "range": "2.11 eV, 78% of their mean size (0.50 eV without RPBE)", "signs": "agree"}, "formation_energy_eV": {"reaction": "7 CH4(g) → EtCpH* + 9 H2(g)", "rev-vdW-DF2": 4.07, "r²SCAN+rVV10": 4.57, "optB88-vdW": 4.12, "RPBE": 6.59, "range": "2.52 eV, 52% of their mean size (0.50 eV without RPBE)", "signs": "agree"}, "desorption": {"about": "Whole, by detailed balance with an ideal gas, assuming that every collision sticks with no barrier, on 15 sites a nm². It may react sooner. The adsorbate's atoms vibrate harmonically on a rigid slab, with imaginary modes and those under 50 cm⁻¹ raised to that, which understates the entropy of what is loosely bound.", "°C": [200, 300, 400], "rev-vdW-DF2_zero_point_change_on_adsorbing_eV": -0.02, "free_energy_of_adsorption_at_10_Pa_eV": {"rev-vdW-DF2": [-1.63, -1.34, -1.05], "r²SCAN+rVV10": [-2.05, -1.76, -1.47], "optB88-vdW": [-1.56, -1.26, -0.97], "RPBE": [0.05, 0.35, 0.64]}, "log10_rate_constant_per_s": {"rev-vdW-DF2": [-13.5, -7.9, -4.0], "r²SCAN+rVV10": [-18.0, -11.6, -7.1], "optB88-vdW": [-12.7, -7.2, -3.4], "RPBE": [4.5, 6.9, 8.6], "range": [22.5, 18.5, 15.7], "range_without_RPBE": [5.3, 4.4, 3.7]}}, "in_rev-vdW-DF2": {"bonded": "H to 1 Ru; C to 1 Ru (×4)", "bonds_to_the_slab_Å": {"H3–Ru(s)": [1.99], "C8–Ru(s)": [2.2], "C9–Ru(s)": [2.19], "C11–Ru(s)": [2.29], "C13–Ru(s)": [2.15]}, "own_bonds_Å": {"C1–C5": 1.53, "C5–C8": 1.51, "C8–C9": 1.44, "C9–C11": 1.47, "C11–C13": 1.43, "C8–C15": 1.53, "C13–C15": 1.52}, "bader_charge_e": -0.26, "bader_charges_e": {"C1": -0.05, "C5": 0.07, "C8": -0.1, "C9": -0.13, "C11": -0.12, "C13": -0.13, "C15": 0.03}, "work_function_eV": {"clean": 4.87, "with_it": 4.21}, "d_band_centre_of_the_bonded_atoms_when_clean_eV": -1.32, "largest_move_of_a_slab_atom_Å": 0.08, "wavenumbers_cm-1": "51 75 91 130 162 233 246 309 350 370 411 431 555 607 719 746 759 775 813 869 895 941 955 971 994 1031 1038 1101 1115 1177 1229 1231 1277 1286 1325 1331 1387 1396 1398 1421 1502 2529 2834 2876 2882 2918 2930 2986 3045 3072 3096", "poses_and_their_eV_above_it_on_the_structures_mesh": [["H to 1 Ru; C to 1 Ru (×4)", 0.0], ["H to 1 Ru; C to 1 Ru (×4)", 0.03], ["C to 1 Ru (×4)", 0.04], ["C to 1 Ru (×4)", 0.06]], "structure_Å": "C1 0.00 0.00 2.28; H2 1.09 0.19 2.21; H3 -0.42 -0.53 1.36; H4 -0.13 -0.76 3.06; C5 -0.82 1.26 2.54; H6 -0.88 1.42 3.64; H7 -1.85 1.10 2.19; C8 -0.30 2.55 1.94; C9 1.06 3.01 1.98; H10 1.92 2.43 2.32; C11 1.06 4.48 1.96; H12 1.94 5.06 2.23; C13 -0.28 4.96 1.96; H14 -0.55 5.93 2.37; C15 -1.21 3.77 2.14; H16 -1.59 3.75 3.19; H17 -2.09 3.77 1.48; Ru(s) 0.87 -0.21 -0.12; Ru(s) 0.55 2.50 -0.09; Ru(s) 0.33 5.18 -0.09"}, "run_times": ["a search for a fragment's poses with the learned potential PET-MAD (97 atoms): 949 s on 16 vCPUs (Intel Xeon).", "relaxations with a learned potential, and not DFT (97 atoms): 28 s on one shared H100.", "rev-vdW-DF2 relaxation of a slab, 6 runs (80 to 97 atoms): 45 to 359 s each on 16 vCPUs (AMD EPYC, Intel Xeon).", "rev-vdW-DF2 single point on a slab, with a search for lower electronic states, 3 runs (80 to 97 atoms): 31 to 646 s each on 16 vCPUs (AMD EPYC).", "r²SCAN+rVV10 single point on a slab, with a search for lower electronic states, 2 runs (80 to 97 atoms): 170 to 311 s each on 16 vCPUs (AMD EPYC, Intel Xeon).", "optB88-vdW single point on a slab, with a search for lower electronic states, 2 runs (80 to 97 atoms): 45 to 101 s each on 16 vCPUs (AMD EPYC, Intel Xeon).", "RPBE single point on a slab, with a search for lower electronic states, 2 runs (80 to 97 atoms): 39 to 69 s each on 16 vCPUs (AMD EPYC).", "rev-vdW-DF2 force constants of an adsorbate by finite differences in the DFT code, 3 runs (97 atoms): 941 to 1,058 s each on 16 vCPUs (AMD EPYC, Intel Xeon)."]}